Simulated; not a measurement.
{"material": "amorphous SiO₂/largely crystalline HfO₂ with an oxide layer of 50% Rb and 50% Zr", "family": "dipole layers between amorphous silica and largely crystalline hafnia", "design": {"dopant": "Rb", "codopant": "Zr", "share": 50}, "added_cations_1e14_per_cm2": {"Rb": 3.63, "Zr": 3.63}, "method": "Learned potentials made this structure. NEP89 quenched the two films, and PET-MAD relaxed them, and then, with every mass set to 25 u, melted the middle of the stack at 5000 K, held it at 3200 K for 4.5 ps, cooled it to 1400 K in 9 ps and then to 100 K, and relaxed it. r²SCAN at 500 eV (PAW, Γ point, dipole correction) then relaxed it for up to 12 steps, towards 0.12 eV/Å. Atoms tagged 0 stayed where the potentials put them, and those tagged 2 moved as one body. The undoped stacks' and crystalline oxides' values were calculated beforehand in the DFT code, with the same PAW files. A threshold shift is the vacuum step of a blank, which is the same stack with a layer of HfO₂, less this stack's.", "check_against_measurements": "This method missed its check: for six elements, differences between mean shifts were 0.32 V off, where 0.25 was allowed and predicting no change gives 0.44. That supports a large change's direction, and not its size. The other quantities are unchecked. No measured shift was compared for Rb. No measured shift was compared for Zr.", "limits": "There is no silicon channel, gate metal or fixed charge, and the layer was put at the interface by hand. The potentials have no explicit long-range electrostatics. PET-MAD's energies favour large dipoles more than r²SCAN's do, so it probably exaggerates differences between layers. The slab's free faces can set its gap. The melt's height is fixed by an assumed volume for each oxide, which the added thickness mostly repeats.", "note": "This is one small glass. Its step scatters from glass to glass by 0.6 to 1.2 V, depending on the layer, so only the mean of many is a prediction. A state's shares are as the DFT code divides it among the atoms, and another division would give other shares.", "zero_of_the_shifts": "The blank only adds HfO₂ to HfO₂, which should shift nothing, yet its vacuum step lies 0.26 ± 0.05 V from that of the stack with no layer, for an unknown cause. So the zero of these shifts is unsure by about that much, and those from the blank were mostly more negative than the measured ones.", "threshold_shift_of_all_cells_V": {"mean": -1.13, "standard_error": 0.084, "cells": 127, "mean_from_the_stack_with_no_layer": -0.869}, "r2SCAN": {"vacuum_step_hafnia_less_silica_eV": -0.126, "slab_gap_eV": 3.892, "highest_filled_state_shares": {"O": 0.95, "Si": 0.0, "Hf": 0.05, "Rb": 0.0, "Zr": 0.0}, "lowest_empty_state_shares": {"O": 0.47, "Si": 0.01, "Hf": 0.24, "Rb": 0.01, "Zr": 0.27}, "threshold_shift_V": -1.289, "largest_force_left_eV_per_angstrom": 0.093, "dopants": {"Rb": {"effective_coordination_number": 6.74, "oxygen_bond_angstrom": 3.025, "share_of_its_oxygens_on_Si": 0.69, "share_of_its_oxygens_on_Hf": 0.42}, "Zr": {"effective_coordination_number": 4.4, "oxygen_bond_angstrom": 2.023, "share_of_its_oxygens_on_Si": 0.5, "share_of_its_oxygens_on_Hf": 0.5}}, "Si_O_Si_bridges": 41, "oxygens_on_one_Si": 14, "O_O_bonds": 0}, "structure_from_the_learned_potentials": {"cell_angstrom": [10.5, 10.5, 29.0], "elements": "O O O O O Si Si O Si Si Si O Si Si O O O Si O Si Si O O Si Si Si O O O O O Si O O O O O O O O Si O O O Si O O O O O O O O Si O O O Si Si O Si Si Si O Si O Si O O O O O Hf O O O Hf O Hf O O O O O O O Hf O O O Hf Hf O O O O Hf O O O O O O Hf Hf O Hf O Hf O O Hf O O Hf Hf O O Hf O Hf O Hf O Hf O Hf O O Hf O Hf O O Hf O O O O O O O Hf Hf O Rb O Rb O Zr O O O Rb O O Rb Zr Zr O Zr O", "tags": "101011000000111100101101001100010011001110100001010111001011010010110110211222221212112212212221212111111112222111222112211211122212121221211211111111111111111111", "positions_angstrom": [[9.835, 7.51, 10.673], [6.463, 9.793, 5.17], [8.484, 6.024, 12.395], [7.145, 3.904, 5.551], [5.928, 5.946, 13.581], [9.244, 0.839, 8.888], [5.062, 9.721, 6.008], [4.737, 3.018, 6.094], [2.286, 0.317, 6.087], [1.471, 7.931, 7.356], [6.609, 5.971, 8.443], [3.157, 4.156, 7.824], [2.047, 5.87, 11.595], [9.567, 5.974, 11.201], [1.205, 8.22, 8.956], [4.589, 3.129, 13.669], [5.326, 6.929, 8.068], [5.747, 4.28, 6.285], [2.373, 5.507, 10.04], [3.699, 2.698, 7.284], [0.219, 8.804, 10.126], [5.152, 2.55, 11.127], [3.79, 0.089, 5.451], [5.619, 2.38, 12.7], [8.681, 3.822, 6.118], [6.807, 9.943, 8.437], [9.667, 9.97, 9.649], [4.579, 7.979, 10.757], [4.597, 8.189, 5.898], [6.177, 4.528, 7.836], [0.676, 4.201, 8.462], [4.015, 1.944, 10.072], [8.748, 3.639, 7.738], [8.982, 10.395, 5.231], [2.192, 7.4, 11.948], [6.702, 6.358, 10.029], [1.889, 9.407, 6.799], [8.011, 6.479, 7.722], [9.702, 2.219, 9.673], [7.606, 0.819, 8.844], [2.186, 4.199, 9.12], [4.516, 2.015, 8.502], [3.99, 0.662, 15.198], [9.978, 0.842, 7.447], [9.97, 1.032, 5.831], [5.452, 10.163, 7.547], [8.366, 7.775, 5.408], [2.636, 2.915, 10.066], [2.732, 6.909, 7.104], [3.716, 9.456, 13.316], [0.962, 0.732, 5.223], [7.152, 2.853, 13.105], [3.606, 0.479, 10.587], [4.843, 10.325, 14.124], [9.45, 2.54, 5.472], [2.49, 1.681, 6.961], [6.851, 7.944, 12.146], [7.912, 9.303, 5.749], [6.159, 7.8, 10.66], [6.697, 9.065, 9.775], [9.066, 6.73, 6.462], [7.285, 6.779, 13.251], [4.341, 6.862, 6.759], [4.889, 5.607, 5.854], [7.841, 3.207, 14.598], [9.337, 5.275, 5.781], [9.712, 3.735, 9.019], [5.585, 0.782, 13.017], [0.046, 7.358, 6.793], [2.936, 5.026, 12.633], [9.188, 4.858, 10.072], [7.828, 9.237, 7.382], [9.547, 9.337, 22.29], [1.354, 8.638, 19.507], [5.242, 1.588, 17.605], [0.16, 0.587, 22.011], [6.879, 7.586, 23.381], [5.727, 2.337, 23.82], [4.288, 2.335, 22.301], [2.919, 9.328, 23.763], [2.915, 3.326, 17.758], [0.475, 5.837, 23.826], [1.11, 0.748, 15.986], [5.728, 5.84, 23.82], [9.569, 5.93, 20.071], [9.539, 2.504, 20.201], [6.88, 4.087, 23.386], [2.918, 5.831, 23.774], [6.595, 7.115, 19.543], [0.161, 4.085, 22.014], [9.544, 2.337, 22.293], [2.335, 6.937, 19.754], [2.882, 0.585, 21.815], [5.408, 4.085, 22.005], [2.919, 2.327, 23.779], [8.211, 1.866, 17.989], [9.546, 5.837, 22.289], [4.066, 5.862, 20.197], [0.476, 2.334, 23.83], [4.164, 2.254, 20.198], [8.292, 4.589, 17.946], [5.332, 4.468, 18.408], [6.51, 6.52, 16.586], [9.952, 4.11, 19.086], [8.572, 5.845, 16.394], [8.452, 4.692, 14.747], [9.794, 1.194, 16.678], [5.409, 7.583, 21.995], [4.29, 5.833, 22.3], [2.885, 7.573, 21.815], [8.166, 2.34, 23.758], [8.475, 7.54, 19.594], [8.964, 2.105, 14.986], [5.992, 9.429, 14.79], [1.628, 7.582, 23.4], [1.626, 4.082, 23.406], [8.135, 4.087, 21.801], [5.573, 8.847, 17.533], [3.602, 3.947, 19.515], [8.135, 0.591, 21.801], [6.876, 0.587, 23.384], [3.359, 7.085, 18.119], [5.068, 10.389, 18.733], [8.166, 9.337, 23.751], [6.576, 3.006, 17.599], [3.916, 9.5, 20.14], [5.331, 6.58, 18.205], [2.883, 4.074, 21.822], [0.476, 9.334, 23.828], [4.292, 9.333, 22.292], [0.066, 0.559, 18.649], [1.628, 0.583, 23.402], [0.189, 3.265, 17.444], [0.163, 7.587, 22.006], [1.691, 4.634, 16.656], [5.728, 9.337, 23.814], [8.167, 5.841, 23.753], [2.939, 0.337, 18.099], [8.137, 7.585, 21.799], [9.276, 9.293, 20.194], [8.59, 10.094, 16.305], [5.406, 0.587, 21.999], [8.7, 0.672, 19.654], [7.184, 8.676, 16.236], [7.996, 7.446, 14.596], [2.634, 8.648, 16.148], [3.179, 5.715, 15.645], [0.263, 7.525, 14.0], [0.101, 5.88, 16.37], [1.905, 10.456, 19.715], [8.608, 7.632, 17.561], [6.875, 10.489, 19.411], [1.534, 5.09, 19.157], [8.237, 10.459, 12.694], [1.091, 9.572, 11.238], [0.47, 5.429, 11.864], [1.482, 2.402, 12.808], [2.826, 1.675, 16.433], [3.133, 9.163, 11.457], [6.599, 3.227, 15.68], [4.221, 5.019, 14.124], [2.121, 3.264, 15.314]]}, "structure_after_r2SCAN": {"cell_angstrom": [10.5, 10.5, 29.0], "elements": "O O O O O Si Si O Si Si Si O Si Si O O O Si O Si Si O O Si Si Si O O O O O Si O O O O O O O O Si O O O Si O O O O O O O O Si O O O Si Si O Si Si Si O Si O Si O O O O O Hf O O O Hf O Hf O O O O O O O Hf O O O Hf Hf O O O O Hf O O O O O O Hf Hf O Hf O Hf O O Hf O O Hf Hf O O Hf O Hf O Hf O Hf O Hf O O Hf O Hf O O Hf O O O O O O O Hf Hf O Rb O Rb O Zr O O O Rb O O Rb Zr Zr O Zr O", "tags": "101011000000111100101101001100010011001110100001010111001011010010110110211222221212112212212221212111111112222111222112211211122212121221211211111111111111111111", "positions_angstrom": [[9.785, 7.471, 10.576], [6.463, 9.793, 5.17], [8.412, 5.982, 12.259], [7.145, 3.904, 5.551], [5.87, 5.768, 13.391], [9.238, 0.834, 8.884], [5.062, 9.721, 6.008], [4.737, 3.018, 6.094], [2.286, 0.317, 6.087], [1.471, 7.931, 7.356], [6.609, 5.971, 8.443], [3.157, 4.156, 7.824], [2.015, 5.802, 11.576], [9.536, 5.945, 11.133], [1.22, 8.235, 8.957], [4.642, 2.937, 13.568], [5.326, 6.929, 8.068], [5.747, 4.28, 6.285], [2.354, 5.51, 10.005], [3.699, 2.698, 7.284], [0.17, 8.774, 10.104], [5.122, 2.481, 11.016], [3.79, 0.089, 5.451], [5.647, 2.234, 12.543], [8.681, 3.822, 6.118], [6.807, 9.943, 8.437], [9.649, 9.952, 9.616], [4.515, 7.92, 10.567], [4.597, 8.189, 5.898], [6.177, 4.528, 7.836], [0.676, 4.201, 8.462], [3.946, 1.896, 10.035], [8.748, 3.639, 7.738], [8.982, 10.395, 5.231], [2.192, 7.316, 11.975], [6.69, 6.34, 10.016], [1.889, 9.407, 6.799], [8.011, 6.479, 7.722], [9.721, 2.203, 9.665], [7.603, 0.824, 8.828], [2.182, 4.187, 9.112], [4.516, 2.015, 8.502], [4.02, 0.496, 14.938], [9.978, 0.842, 7.447], [9.97, 1.032, 5.831], [5.452, 10.163, 7.547], [8.366, 7.775, 5.408], [2.583, 2.881, 10.03], [2.732, 6.909, 7.104], [3.785, 9.289, 13.098], [0.962, 0.732, 5.223], [7.194, 2.7, 12.839], [3.508, 0.422, 10.49], [4.9, 10.171, 13.891], [9.45, 2.54, 5.472], [2.49, 1.681, 6.961], [6.734, 7.89, 12.1], [7.912, 9.303, 5.749], [6.1, 7.779, 10.601], [6.691, 9.056, 9.764], [9.066, 6.73, 6.462], [7.189, 6.656, 13.112], [4.341, 6.862, 6.759], [4.889, 5.607, 5.854], [7.89, 3.014, 14.328], [9.337, 5.275, 5.781], [9.72, 3.714, 9.004], [5.643, 0.626, 12.792], [0.046, 7.358, 6.793], [2.875, 4.849, 12.528], [9.152, 4.827, 10.021], [7.828, 9.237, 7.382], [9.447, 9.031, 21.947], [1.262, 8.383, 19.242], [5.19, 1.374, 17.291], [0.06, 0.281, 21.667], [6.778, 7.281, 23.038], [5.627, 2.031, 23.477], [4.187, 2.029, 21.957], [2.819, 9.023, 23.419], [2.822, 3.046, 17.482], [0.375, 5.532, 23.483], [1.078, 0.523, 15.595], [5.627, 5.534, 23.477], [9.485, 5.636, 19.743], [9.483, 2.205, 19.865], [6.779, 3.782, 23.043], [2.818, 5.526, 23.431], [6.493, 6.85, 19.203], [0.06, 3.779, 21.67], [9.444, 2.031, 21.95], [2.208, 6.66, 19.437], [2.782, 0.28, 21.472], [5.307, 3.779, 21.661], [2.818, 2.022, 23.436], [8.175, 1.606, 17.664], [9.446, 5.531, 21.946], [3.953, 5.578, 19.857], [0.375, 2.029, 23.487], [4.075, 1.916, 19.846], [8.23, 4.328, 17.635], [5.263, 4.198, 18.101], [6.424, 6.271, 16.329], [9.881, 3.822, 18.769], [8.507, 5.627, 16.121], [8.5, 4.489, 14.455], [9.791, 0.954, 16.383], [5.308, 7.277, 21.652], [4.19, 5.527, 21.956], [2.785, 7.267, 21.471], [8.066, 2.035, 23.415], [8.373, 7.242, 19.303], [9.006, 1.885, 14.643], [6.028, 9.267, 14.568], [1.527, 7.276, 23.056], [1.525, 3.776, 23.063], [8.035, 3.781, 21.458], [5.435, 8.616, 17.231], [3.561, 3.645, 19.2], [8.035, 0.285, 21.458], [6.776, 0.282, 23.04], [3.235, 6.885, 17.837], [4.978, 10.18, 18.42], [8.066, 9.032, 23.408], [6.556, 2.758, 17.318], [3.831, 9.239, 19.796], [5.201, 6.311, 17.906], [2.782, 3.769, 21.479], [0.376, 9.029, 23.484], [4.192, 9.028, 21.949], [0.01, 0.276, 18.299], [1.527, 0.277, 23.058], [0.123, 2.981, 17.116], [0.063, 7.282, 21.662], [1.621, 4.417, 16.415], [5.627, 9.031, 23.47], [8.067, 5.535, 23.41], [2.87, 0.08, 17.753], [8.037, 7.279, 21.455], [9.19, 8.994, 19.852], [8.589, 9.853, 15.987], [5.305, 0.281, 21.655], [8.647, 0.372, 19.316], [7.129, 8.47, 16.054], [7.934, 7.25, 14.457], [2.811, 8.416, 15.778], [3.204, 5.486, 15.538], [0.158, 7.663, 13.961], [0.036, 5.656, 16.123], [1.857, 10.187, 19.4], [8.55, 7.4, 17.282], [6.83, 10.202, 19.002], [1.426, 4.812, 18.784], [8.282, 10.259, 12.798], [1.006, 9.484, 11.272], [0.424, 5.405, 11.808], [0.994, 2.32, 12.691], [2.777, 1.458, 16.119], [3.07, 9.072, 11.313], [6.662, 3.003, 15.415], [4.19, 4.803, 13.99], [2.114, 3.097, 15.026]]}, "run_times": ["melt and quench of 2 cells with the learned potential PET-MAD, 64 runs (162 atoms): 2,123 to 4,220 s each on 4 vCPUs (AMD EPYC, Intel Xeon).", "r²SCAN relaxation, 127 runs (162 atoms): 100 to 1,238 s each on 16 vCPUs (AMD EPYC, Intel Xeon).", "HSE06 single point, 4 runs (162 atoms): 411 to 592 s each on 16 vCPUs (AMD EPYC)."]}